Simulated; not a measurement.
{"formula": "PdAg6Au", "space_group": "P4/mmm", "property": "relaxed structure and formation energy", "method": {"name": "r²SCAN", "program": "dft", "known_error": "On alloys and other crystals with few anions or none in our tests, it missed measured formation enthalpies by 0.05 eV per atom and volumes by 1.5% on average. Its competing phases and elements may have used any of our builds. Put on one zero, their energies agreed within 0.13 meV per atom in nine of ten, but about one magnetic run in fifty ended in another state."}, "notes": ["A learned potential took the relaxation's first steps, and DFT finished it. No distortion of lower symmetry was looked for, except any that an order of spins or orbitals brings, so the crystal may be unstable against one.", "The values with spin–orbit coupling rest on a further run, with no atom moved. All the others leave it out.", "The hull is built from a list of measured and predicted phases of these elements, in the same method. Most of those were relaxed by a learned potential and then loosely by DFT, which in a few left the potential's cell as it was.", "In our tests the cohesive energies of 22 transition metals missed by 0.4 eV per atom on average, and a compound carries its elements' errors in proportion.", "The states at the Fermi level are averaged over about 0.1 eV.", "A label such as Ag1 counts that element's sites, in the structure's order.", "The formation energy is relative to fcc Pd (ferromagnetic in r²SCAN, unlike the real metal; the moments lower that metal by about 10 meV per Pd atom), fcc Ag and fcc Au.", "Our list of phases has no other structure of this formula, so none was compared."], "values": {"formation_energy_eV_per_atom": -0.07, "energy_above_hull_meV_per_atom": 0, "cohesive_energy_eV_per_atom": 3.16, "band_gap_eV": 0.0, "states_at_fermi_level_per_eV_per_atom": 0.2, "unenhanced_sommerfeld_coefficient_mJ_per_K2_per_mol_of_atoms": 0.47, "density_g_per_cm3": 11.65, "volume_Å3_per_atom": 16.94, "magnetic_order": "none", "formation_energy_with_spin_orbit_eV_per_atom": -0.069, "band_gap_with_spin_orbit_eV": 0.0, "states_at_fermi_level_with_spin_orbit_per_eV_per_atom": 0.2, "dimensions_of_bonding": 3, "is_polar": false, "nearest_neighbours_Å": {"Ag–Ag": 2.86, "Pd–Ag": 2.86, "Ag–Au": 2.88}, "neighbours": {"Pd": "12 Ag (8 at 2.86 and 4 at 2.88 Å) [cuboctahedron]", "Ag1": "8 Ag at 2.86 Å and 4 Pd at 2.88 Å [cuboctahedron]", "Ag2": "4 Au at 2.88 Å and 8 Ag at 2.91 Å [cuboctahedron]", "Ag3": "2 Pd at 2.86 Å, 8 Ag (2 at 2.86, 4 at 2.88 and 2 at 2.91 Å) and 2 Au at 2.91 Å [cuboctahedron]", "Au": "12 Ag (4 at 2.88 and 8 at 2.91 Å) [cuboctahedron]"}, "lowest_mixture_of_other_formulas": [{"formula": "PdAg9Au2", "space_group": "P4/mmm", "share_of_atoms": 0.75, "formation_energy_eV_per_atom": -0.066, "structure_is_from": "Alexandria"}, {"formula": "PdAg3", "space_group": "P4/mmm", "share_of_atoms": 0.25, "formation_energy_eV_per_atom": -0.075, "structure_is_by_analogy": true}], "energy_above_that_mixture_meV_per_atom": -2}, "structure": {"cell": {"a": 4.074, "c": 8.165}, "sites": [["Pd", "1a", 0, 0, 0], ["Ag", "1c", 0.5, 0.5, 0], ["Ag", "1d", 0.5, 0.5, 0.5], ["Ag", "4i", 0, 0.5, 0.2459], ["Au", "1b", 0, 0, 0.5]], "relaxed_in": "r²SCAN", "before_relaxation": {"source": "a calculated one from the Alexandria database", "space_group": "P4/mmm", "cell": {"a": 4.12, "c": 8.242}, "sites": [["Pd", "1a", 0, 0, 0], ["Ag", "1c", 0.5, 0.5, 0], ["Ag", "1d", 0.5, 0.5, 0.5], ["Ag", "4i", 0, 0.5, 0.2458], ["Au", "1b", 0, 0, 0.5]]}}, "notes_on_the_results": {"notes": ["The relaxed crystal is itself among the listed phases, one from Alexandria.", "No lower state came from starting with parallel spins."]}, "run_times": {"relaxation_and_ground_state": ["The learned potential PET-MAD, first guess at the structure, which DFT may not use (8 atoms): 12 s on 4 vCPUs (AMD EPYC).", "r²SCAN single point, 5 runs (8 atoms): from 9 s (216 k-points, light settings) to 19 s (648 k-points) on 4 vCPUs (Intel Xeon), summing to 67 s.", "r²SCAN relaxation (8 atoms, 294 k-points, 4 steps): 15 s on 4 vCPUs (Intel Xeon).", "r²SCAN single point with band energies (8 atoms, 384 k-points, bands at 160 k-points): 26 s on 4 vCPUs (Intel Xeon).", "r²SCAN single point with density of states (8 atoms, 128 k-points, 1,024-point k-mesh for the density of states): 17 s on 4 vCPUs (Intel Xeon).", "r²SCAN+SOC single point with density of states (8 atoms, 128 k-points, 1,024-point k-mesh for the density of states): 16 s on 16 vCPUs (Intel Xeon).", "Together these used 13 vCPU-minutes."]}}